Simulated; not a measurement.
{"formula": "CsLu7S11", "space_group": "Cmce", "property": "the gap in a hybrid made for molecules, with unscreened exchange at long range", "method": {"name": "a long-range corrected hybrid, starting from the crystal as relaxed in r²SCAN+rVV10", "program": "dft", "settings": {"hybrid": "CAM-B3LYP"}, "run_in": "CAM-B3LYP", "as_run": ["The DFT code calculated the crystal as relaxed in r²SCAN+rVV10, with no atom moved, in CAM-B3LYP, which has 19% exact exchange at short range and 65% at long range, with parameters fitted to molecules."], "in_general": "CAM-B3LYP (Yanai et al., 2004) and LC-ωPBE (Vydrov and Scuseria, 2006) lack a crystal's screening. Spin–orbit coupling and zero-point motion are left out. Allowing for those, in our tests CAM-B3LYP's gaps were 1 to 3 eV too wide in semiconductors and main-group oxides, and LC-ωPBE's 4 to 5, reaching 5 and 7 with partly filled d shells. CAM-B3LYP was within about 1 eV in alkali halides and alkaline-earth fluorides. The DFT code gives the levels and the moments. Our own scripts find the band edges, taking levels between the k-mesh's points from a like hybrid of shorter range."}, "notes": ["The DFT code calculated the crystal as relaxed in r²SCAN+rVV10, with no atom moved, in CAM-B3LYP, which has 19% exact exchange at short range and 65% at long range, with parameters fitted to molecules."], "values": {"band_gap_by_CAM-B3LYP_in_eV": 5.56}, "structure": {"cell": {"a": 15.157, "b": 13.294, "c": 18.701}, "sites": [["Cs", "8f", 0, 0.0884, 0.0921], ["Lu", "8c", 0.25, 0.25, 0], ["Lu", "8d", 0.3764, 0, 0], ["Lu", "8f", 0, 0.0964, 0.6755], ["Lu", "16g", 0.127, 0.1742, 0.3269], ["Lu", "16g", 0.2434, 0.0797, 0.8409], ["S", "8e", 0.25, 0.2628, 0.25], ["S", "8f", 0, 0.0742, 0.4097], ["S", "8f", 0, 0.2377, 0.2464], ["S", "16g", 0.1263, 0.1612, 0.5824], ["S", "16g", 0.1277, 0.1727, 0.9166], ["S", "16g", 0.1294, 0.002, 0.7453], ["S", "16g", 0.2447, 0.0861, 0.4175]], "relaxed_in": "r²SCAN+rVV10", "starting_structure": "a measured one from the Crystallography Open Database"}, "notes_on_the_results": {"notes": ["Band gap (CAM-B3LYP): 5.56 eV, indirect, from Γ to the zone-boundary point k = (1, 0, 0). The least direct gap is 5.66 eV, at the zone-boundary point k = (1, 0, 0). r²SCAN+rVV10's own gap is 2.16 eV, and its least direct gap is 2.25 eV. Here k is in the reciprocal axes of the conventional cell."]}, "run_times": {"this_calculation": ["CAM-B3LYP single point (76 atoms, 4 k-points): 41 min on 32 vCPUs (AMD EPYC)."]}}